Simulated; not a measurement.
{"formula": "NbB", "space_group": "Cmcm", "property": "sound speeds, the Debye temperature, and rough estimates of the thermal conductivity", "method": {"name": "Christoffel's equation for sound, starting from the crystal as relaxed in LDA", "program": "dft", "run_in": "LDA", "by_quantity": ["Debye temperature, longitudinal speed of sound, transverse speed of sound: LDA, from the elastic constants"], "in_general": "The elastic constants, from strained cells in the ground state's own method, give the speeds and the Debye temperature. Cahill's model gives the conductivity of a glass, and Slack's formula a rough one for the crystal, with no scattering calculated and the anharmonicity guessed from Poisson's ratio. In our test on 51 measured crystals, with r²SCAN's elastic constants, Slack's was typically off by a factor of 2.6, either way. The ground state's own program gives the stresses. Our own scripts fit the elastic constants to them, and apply the published formulas."}, "values": {"longitudinal_sound_speed_of_a_polycrystal_in_km/s": 8.6, "shear_sound_speed_of_a_polycrystal_in_km/s": 5.26, "Debye_mean_of_the_sound_speeds_in_km/s": 5.8, "highest_sound_speed_in_any_direction_in_km/s": 8.99, "lowest_sound_speed_in_any_direction_in_km/s": 4.82, "acoustic_impedance_of_a_polycrystal_in_MRayl": 67.2, "Debye_temperature_from_the_elastic_constants_in_K": 776, "least_lattice_thermal_conductivity_at_300_K_by_Cahill's_model_in_W/(m_K)": 1.53, "lattice_thermal_conductivity_at_300_K_by_Slack's_formula_in_W/(m_K)": null}, "structure": {"cell": {"a": 3.259, "b": 8.644, "c": 3.132}, "sites": [["Nb", "4c", 0, 0.1455, 0.25], ["B", "4c", 0, 0.4419, 0.25]], "relaxed_in": "LDA", "starting_structure": "a measured one from the Crystallography Open Database"}, "notes_on_the_results": {"notes": ["Sound, from the elastic constants by the DFT code's LDA: in a polycrystal 8.60 km/s lengthwise and 5.26 in shear, from a bulk modulus of 290 GPa, a shear modulus of 216 GPa and a density of 7.81 g/cm³. Its acoustic impedance is 67.2 MRayl.", "The three waves' speeds in km/s are 8.17, 5.80 and 5.37 along a; 8.53, 5.37 and 5.12 along b; 8.57, 5.80 and 5.12 along c. Over all directions they range from 4.82 to 8.99.", "Debye temperature: 776 K, from a mean speed of 5.80 km/s, which is over the single crystal's directions and weights the slowest waves most.", "Cahill's model gives 1.53 W/(m K) at 300 K for the conductivity that its lattice would have as a glass, which is roughly the least that it could have.", "In LDA it is a metal, whose electrons carry and scatter heat, so Slack's estimate is left out."]}, "run_times": {"this_calculation": ["LDA relaxation in a fixed cell for the elastic constants, 6 runs (4 atoms, 23×23×23 k-mesh): from 19 s (4 steps) to 38 s (5 steps) on 16 vCPUs (AMD EPYC), summing to 3.0 min."]}}